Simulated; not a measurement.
{"formula": "CdZnSi2P4", "space_group": "I-4", "property": "spin–orbit splittings at the band edges", "method": {"name": "r²SCAN with spin–orbit coupling", "program": "dft", "known_error": "In our tests on 11 semiconductors with no atom heavier than tellurium, r²SCAN's split-off energies were typically 5% under the measured ones (in Carrier and Wei, arXiv:cond-mat/0403409), while its gaps are usually too narrow, and its spin splittings have had only one test against measurement (Sakano et al., arXiv:1205.3005)."}, "notes": ["The bands, and so the gap, were made self-consistent with spin–orbit coupling, with no atom moved.", "The remaining notes are on the crystal's structure and ground state.", "The gap in r²SCAN is typically 20 to 30% too narrow, by our tests."], "structure": {"cell": {"a": 5.526, "c": 10.512}, "sites": [["Cd", "2a", 0, 0, 0], ["Zn", "2c", 0, 0.5, 0.25], ["Si", "2b", 0, 0, 0.5], ["Si", "2d", 0, 0.5, 0.75], ["P", "8g", 0.2184, 0.2384, 0.6304]], "relaxed_in": "r²SCAN", "starting_structure": "a calculated one from the Open Quantum Materials Database"}, "values": {"r²SCAN_gap_without_the_coupling_eV": 1.71, "r²SCAN_gap_with_the_coupling_eV": 1.71, "valence_top_at": "Γ", "conduction_bottom_at": "Γ", "valence_split_off_energy_eV": 0.067, "valence_spin_splitting_meV": 1, "valence_spin_splitting_coefficient_α_eV_Å": 0.07, "conduction_spin_splitting_meV": 0, "conduction_spin_splitting_coefficient_α_eV_Å": 0.05}, "ground_state": {"method": "r²SCAN", "program": "dft", "energy_above_hull_meV_per_atom": 14, "magnetic_order": "none"}, "notes_on_the_results": {"notes": ["Without the coupling, the valence edge at Γ has three levels within 99 meV. With it, the second pair of levels there lies 83 meV lower than the first, and the third 135 meV lower. That fits one threefold level which the crystal field has split, with a split-off energy of 67 meV, though the levels' orbitals weren't examined.", "Without the coupling, the conduction edge isn't a threefold level that lies clear of the other bands, so it gets no split-off energy.", "Spins at the valence edge: the band's two branches lie within 1 meV of each other. Near Γ they part by 2αk, with a linear coefficient α of 0.07 eV Å across [0 0 1] and next to nothing along it. The spins turn the opposite way to k as k goes round the point, in Dresselhaus's pattern. Their component along any one axis makes up at most 50% of their squared length, with each direction of k weighted by its splitting squared.", "Spins at the conduction edge: the band's two branches lie within 1 meV of each other. Near Γ they part by 2αk, with a linear coefficient α of 0.05 eV Å across [0 0 1] and next to nothing along it. The spins turn the opposite way to k as k goes round the point, in Dresselhaus's pattern. Their component along any one axis makes up at most 50% of their squared length, with each direction of k weighted by its splitting squared."]}, "run_times": {"this_property": ["r²SCAN+SOC single point with band energies (8 atoms, 4×4×4 k-mesh, with a search for the band edges): 36 s on 16 vCPUs (AMD EPYC)."]}}